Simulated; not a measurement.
{"property": "how strain changes a hop's barrier", "host": "zinc-blende ZnSe", "formula": "ZnSe", "defect": "In on a site of Zn paired with a vacancy of Zn", "symbol": "In_Zn–v_Zn", "method": "Plane-wave PAW DFT, in a supercell of 256 sites with one k-point away from Γ, Gaussian smearing of 0.01 eV and no symmetry, at 0 K and without vibrations, dispersion or spin–orbit coupling. The starts are the lowest form and the highest saddle of the lowest path for long-range travel that a search with elastic bands had found in r²SCAN, without strain and with an older build. That path keeps the vacancy within 5.6 Å of the guest. r²SCAN relaxed the atoms to 0.005 eV/Å without strain, and to 0.01 at each strain of the series. The saddle, to twice those forces, came from a minimum-mode search that tested its curvature and order once but not its ends, and was mostly followed by relaxations across that mode and our own Newton steps along it. HSE06 and PBEsol each moved the atoms again, without strain. Each method has its own lattice and elastic constants, and its cutoff's middle is 450 eV in r²SCAN, 390 eV in HSE06 and 390 eV in PBEsol. Each relaxed cell was searched for lower electronic states. A strained one starts from the unstrained structure and magnetic order, so another form may come lower under strain. Dipoles come from the stress less the perfect supercell's, averaged over the defect's own symmetry. Charged formation energies have Kumagai and Oba's correction, with r²SCAN's static permittivity and its slope in the strain. Their dipoles take the band edge's own slope, in place of the program's estimated offset. A barrier is a plain difference of energies.", "known_error": "This kind missed its check against measurements. The main methods missed five measured migration volumes, all small, by 93% of their mean size on average. Only one was in a host with a gap, germanium, where r²SCAN has the right sign but over twice the size. No saddle's anisotropy was checked. A migration volume can depend on the supercell's size, mostly in oxides and Ge. In r²SCAN a larger supercell changed 13 of 77 migration volumes by over 10% and 0.5 Å³, with a median of 19% among those. Ten of them were among the 32 in oxides, and two among the five in Ge.", "definitions": "Strain and stress are positive in tension. The conventional cell's a lies along x and its b in the plane of x and y, and tensors are listed as xx, yy, zz, yz, xz and xy. The elastic dipole is minus the formation energy's slope in the strain, with the atoms' chemical potentials fixed. The relaxation volume is that energy's slope in the pressure, where 1 Å³ is 6.24 meV/GPa. It's the crystal's change of volume at a fixed number of sites. An atom's listed neighbours are only its nearest, and may leave out bonds that are over about a tenth longer. So these volumes and the series leave out the new site that a vacancy's atom may take elsewhere, which its formation volume and enthalpy would include. A charged defect's values depend on where its electrons go, and have the Fermi level tied to the valence band's top unless they name the conduction band. Where a strain splits either edge, dipoles and slopes take its mean. The barrier is the saddle's energy over the lowest form's, which needn't lie beside it, and leaves out the defect's formation. The migration dipole is the saddle's less the mean over the lowest form's orientations, and a positive migration volume means that pressure raises the barrier. Under biaxial strain the crystal is a film on the named plane with a free face, and under uniaxial stress a bar along the named direction with free sides, both by linear elasticity. Slopes are for the printed orientation under each equivalent plane or direction. The series takes at each sign the one that lowers the energy most, as if the defect could turn, and does so for the form and the saddle separately, so it gives the easiest copy of this hop, which needn't be enough for long-range travel. The barrier's slopes hold only while a strain splits the lowest form's orientations by less than kT.", "notes": ["Another saddle on the path lay within 0.15 eV of this one, and could become the highest under strain.", "This charge needn't be the stable one at a given Fermi level."], "host_crystal": {"space_group": "F-43m", "a_b_c_Å": {"r²SCAN": [5.667, 5.667, 5.667], "HSE06": [5.701, 5.701, 5.701], "PBEsol": [5.634, 5.634, 5.634]}, "volume_per_atom_Å3": {"r²SCAN": 22.74, "HSE06": 23.16, "PBEsol": 22.35}, "bulk_modulus_GPa": {"r²SCAN": 65, "HSE06": 62, "PBEsol": 65}, "elastic_constants_in_r²SCAN_GPa": {"C11": 90, "C12": 53, "C44": 41}, "band_gap_eV": {"r²SCAN": 1.88, "HSE06": 2.34, "PBEsol": 1.24}, "gap_under_pressure_meV_per_GPa": {"r²SCAN": 65.6, "HSE06": 72.1, "PBEsol": 60.9}}, "lowest_form": {"charge": -1, "net_spin_μB": 0, "structure_in_r²SCAN": {"point_group_within_0.04_Å": "m", "in_words": "One In has 4 Se at 2.53 to 2.62 Å, and lies on a site of Zn, which in the perfect crystal has 4 neighbours at a mean 2.45 Å. A site of Zn, which in the perfect crystal has 4 neighbours at a mean 2.45 Å, is empty, with 4 Se at 2.26 to 2.32 Å from its middle.", "nearest_atoms_Å": ["In 1.38 -1.38 -0.03", "Se -0.13 0.13 -1.39", "Se -0.05 2.71 1.36", "Se -2.71 0.05 1.36", "Se -2.71 2.71 -1.31", "Se 2.92 0.04 1.52", "Se -0.04 -2.92 1.52", "Se 2.94 -2.94 -1.45"]}, "Bader_charges_and_volumes_in_r²SCAN": "In +1.15 e and 20.6 Å³; the perfect host's Se -0.84 e and 30.9 Å³; the perfect host's Zn +0.84 e and 14.6 Å³", "elastic_dipole_eV": {"r²SCAN": [-0.8, -0.8, -0.6, -0.2, 0.2, 0.1], "HSE06": [-0.7, -0.7, -0.5, -0.2, 0.2, 0.1], "PBEsol": [-2.2, -2.2, -1.9, -0.2, 0.2, 0.1]}, "relaxation_volume_Å3": {"r²SCAN": -1.8, "HSE06": -1.6, "PBEsol": -5.2}, "relaxation_volume_with_the_Fermi_level_at_the_conduction_band_Å3": {"r²SCAN": -12.3, "HSE06": -13.2, "PBEsol": -14.9}}, "saddle": {"charge": -1, "net_spin_μB": 0, "structure_in_r²SCAN": {"point_group_within_0.04_Å": "m", "in_words": "One In has 4 Se at 2.56 to 2.65 Å, and lies on a site of Zn, which in the perfect crystal has 4 neighbours at a mean 2.45 Å. One Zn lies between the sites, with 1 Se at 2.28 Å and 2 Se at 2.51 Å. A site of Zn, which in the perfect crystal has 4 neighbours at a mean 2.45 Å, is empty, with 2 Se at 2.27 to 2.29 Å, 1 Se at 2.48 Å and 1 Se at 2.63 Å from its middle. A second has the same distances.", "nearest_atoms_Å": ["Zn -0.35 0.72 0.72", "In 2.00 -1.22 -1.22", "Se 0.47 -2.51 0.37", "Se 0.47 0.37 -2.51", "Se -2.53 0.25 0.25", "Se -2.16 -2.48 2.99", "Se -2.16 2.98 -2.48", "Se 0.63 3.00 0.34", "Se 0.63 0.34 3.00", "Se 3.56 -2.69 -2.69", "Se 3.52 0.32 0.32"]}, "Bader_charges_and_volumes_in_r²SCAN": "In +1.12 e and 20.3 Å³; Zn +0.86 e and 15.0 Å³", "elastic_dipole_eV": {"r²SCAN": [2.9, -0.7, -0.7, 1.9, -0.1, -0.1], "HSE06": [3.2, -0.5, -0.5, 1.9, -0.2, -0.2], "PBEsol": [0.9, -3.0, -3.0, 1.8, 0.1, 0.1]}, "relaxation_volume_Å3": {"r²SCAN": 1.1, "HSE06": 1.9, "PBEsol": -4.3}, "relaxation_volume_with_the_Fermi_level_at_the_conduction_band_Å3": {"r²SCAN": -9.4, "HSE06": -9.6, "PBEsol": -14.0}}, "hop": {"largest_moves_between_its_ends": "Zn by (0.0, 2.7, -2.7) Å", "barrier_eV": {"r²SCAN": 1.38, "HSE06": 1.37, "PBEsol": 1.35}, "migration_dipole_eV": {"r²SCAN": [3.6, 0.0, 0.0, 1.9, -0.1, -0.1], "HSE06": [3.8, 0.2, 0.2, 1.9, -0.2, -0.2], "PBEsol": [3.0, -0.9, -0.9, 1.8, 0.1, 0.1]}, "migration_volume_Å3": {"r²SCAN": 2.9, "HSE06": 3.6, "PBEsol": 0.9}, "slopes_of_the_barrier": {"meV_per_%_of_biaxial_strain": {"(0 0 1), (0 1 0)": {"r²SCAN": -36, "HSE06": -38, "PBEsol": -32}, "(1 0 0)": {"r²SCAN": 43, "HSE06": 40, "PBEsol": 54}}, "meV_per_%_of_strain_under_uniaxial_stress": {"[1 1 0], [1 0 1]": {"r²SCAN": -17, "HSE06": -17, "PBEsol": -17}, "[1 -1 0], [1 0 -1]": {"r²SCAN": -20, "HSE06": -21, "PBEsol": -15}, "[0 1 1]": {"r²SCAN": 3, "HSE06": 1, "PBEsol": 10}, "[0 1 -1]": {"r²SCAN": 40, "HSE06": 39, "PBEsol": 45}}}, "classical_rates_with_an_assumed_prefactor_of_1e13_per_s": {"at_400_°C": {"log10_of_hops_per_s": {"r²SCAN": 2.7, "HSE06": 2.7, "PBEsol": 2.9}, "factor_at_1_GPa_of_pressure": {"r²SCAN": 0.73, "HSE06": 0.68, "PBEsol": 0.91}, "range_of_the_methods_in_decades": 0.2}}}, "agreement_of_the_methods": "Each of the defect's volumes and slopes has 3 methods. Of the 11 that aren't close to zero, they differ on the sign of 1 (the volume of the saddle), and their range is a median 27% of the largest size.", "series_in_r²SCAN": {"hydrostatic_pressure": {"volume_change_%": [-1.5, 0.0, 1.5], "pressure_GPa": [1.01, 0.0, -0.94], "lowest_form": {"mean_distance_from_In_to_its_4_nearest_Se_Å": [2.585, 2.594, 2.603], "mean_distance_from_an_empty_site_of_Zn_to_its_neighbours_Å": [2.262, 2.298, 2.336]}, "saddle": {"mean_distance_from_In_to_its_4_nearest_Se_Å": [2.582, 2.591, 2.6], "mean_distance_from_an_empty_site_of_Zn_to_its_neighbours_less_any_that_has_left_its_site_Å": [2.383, 2.415, 2.447]}, "barrier_eV": [1.392, 1.378, 1.357]}, "biaxial_strain_on_(0 0 1)_unless_another_is_named": {"strain_%": [-2.0, -1.0, 0.0, 1.0, 2.0], "stress_GPa": [-1.73, -0.84, 0.0, 0.78, 1.52], "volume_change_per_unit_strain": 0.83, "lowest_form": {"plane": ["(0 0 1)", "(0 0 1)", null, "(0 1 0)", "(0 1 0)"], "mean_distance_from_In_to_its_4_nearest_Se_Å": [2.586, 2.59, 2.594, 2.6, 2.605], "mean_distance_from_an_empty_site_of_Zn_to_its_neighbours_Å": [2.263, 2.279, 2.298, 2.321, 2.343]}, "saddle": {"plane": ["(1 0 0)", "(1 0 0)", null, "(0 0 1)", "(0 0 1)"], "mean_distance_from_In_to_its_4_nearest_Se_Å": [2.579, 2.585, 2.591, 2.595, 2.599], "mean_distance_from_an_empty_site_of_Zn_to_its_neighbours_less_any_that_has_left_its_site_Å": [2.374, 2.394, 2.415, 2.433, 2.452]}, "barrier_eV": [1.276, 1.333, 1.378, 1.336, 1.284]}, "uniaxial_stress_along_[1 1 0]_unless_another_is_named": {"strain_%": [-1.0, 0.0, 1.0], "stress_GPa": [-0.83, 0.0, 0.8], "volume_change_per_unit_strain": 0.42, "lowest_form": {"direction": ["[1 -1 0]", null, "[0 1 -1]"], "mean_distance_from_In_to_its_4_nearest_Se_Å": [2.593, 2.594, 2.597], "mean_distance_from_an_empty_site_of_Zn_to_its_neighbours_Å": [2.289, 2.298, 2.31]}, "saddle": {"direction": ["[0 1 -1]", null, "[1 -1 0]"], "mean_distance_from_In_to_its_4_nearest_Se_Å": [2.588, 2.591, 2.593], "mean_distance_from_an_empty_site_of_Zn_to_its_neighbours_less_any_that_has_left_its_site_Å": [2.405, 2.415, 2.425]}, "barrier_eV": [1.339, 1.378, 1.358]}}, "run_times": ["r²SCAN relaxation and search for lower states of the perfect supercell, in the DFT code (256 atoms): 343 s on 32 vCPUs (Intel Xeon).", "r²SCAN relaxation and search for lower states, in the DFT code (255 atoms): 671 s on 32 vCPUs (AMD EPYC 9755).", "r²SCAN relaxations and searches for lower states under strain of the perfect supercell, in the DFT code, 6 runs (256 atoms): 743 to 1,732 s each on 32 vCPUs (AMD EPYC 9755, Intel Xeon 6975P-C).", "r²SCAN relaxations and searches for lower states under strain, in the DFT code (255 atoms): 4,469 s on 32 vCPUs (AMD EPYC 9755).", "r²SCAN saddle search and search for lower states, in the DFT code (255 atoms): 2,638 s on 32 vCPUs (Intel Xeon 6975P-C).", "r²SCAN saddle searches and searches for lower states under strain, in the DFT code (255 atoms): 8,358 s on 32 vCPUs (Intel Xeon 6975P-C).", "HSE06 relaxation and search for lower states of the perfect supercell, in the DFT code (256 atoms): 89 s on one H100.", "HSE06 relaxation and search for lower states, in the DFT code (255 atoms): 100 s on one H100.", "HSE06 saddle search and search for lower states, in the DFT code (255 atoms): 113 s on one H100.", "PBEsol relaxation and search for lower states of the perfect supercell, in the DFT code (256 atoms): 365 s on 32 vCPUs (AMD EPYC 9755).", "PBEsol relaxation and search for lower states, in the DFT code (255 atoms): 409 s on 32 vCPUs (Intel Xeon 6975P-C).", "PBEsol saddle search and search for lower states, in the DFT code (255 atoms): 448 s on 32 vCPUs (Intel Xeon 6975P-C)."]}